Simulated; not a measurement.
{"formula": "Ca2Ni4CuGe3", "space_group": "P-4m2", "property": "Bader charges", "method": {"name": "r²SCAN, with Bader's analysis of the density", "program": "our DFT code", "known_error": "In our tests on over 100 crystals, our DFT code's and VASP's mean charges of an element differed by 0.01 e in the median, and by about 0.3 e at most, in perchlorates, where our DFT code's match a calculation with all the electrons."}, "notes": ["Sites are numbered by element in the order of the structure's list, and are given only where an element's atoms differ by 0.05 e or more.", "A Bader charge is not an oxidation state: in a salt it's usually smaller, and in an alloy it also counts how the atoms share the space.", "Our own script averages the atoms' charges, and gives any maximum of the density on a bond between two like atoms of a non-metal or metalloid to those atoms.", "Electrons between the atoms, as in an electride, count as an atom's unless the density has a maximum there."], "values": {"mean_charges_e": {"Ca": 1.4, "Ni": -0.4, "Cu": -0.16, "Ge": -0.35}, "charges_of_unlike_sites_e": {"Ni1": -0.29, "Ni2": -0.29, "Ni3": -0.5, "Ge1": -0.29, "Ge2": -0.38}, "mean_basin_volumes_Å3": {"Ca": 12.9, "Ni": 15.3, "Cu": 14.7, "Ge": 18.9}}, "structure": {"cell": {"a": 4.04, "c": 9.698}, "sites": [["Ca", "2g", 0, 0.5, 0.2528], ["Ni", "1a", 0, 0, 0], ["Ni", "1b", 0.5, 0.5, 0], ["Ni", "2g", 0, 0.5, 0.6302], ["Cu", "1c", 0.5, 0.5, 0.5], ["Ge", "1d", 0, 0, 0.5], ["Ge", "2g", 0, 0.5, 0.8726]], "relaxed_in": "r²SCAN", "starting_structure": "a calculated one from the Alexandria database"}, "ground_state": {"method": "r²SCAN", "program": "our DFT code", "energy_above_hull_meV_per_atom": 24, "magnetic_order": "none"}, "run_times": {"this_property": ["Our DFT code, r²SCAN single point with Bader charges (10 atoms, 576 k-points): 50 s on 4 vCPUs (AMD EPYC)."]}}